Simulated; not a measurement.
{"formula": "NdGaO3", "space_group": "Pnma", "property": "the elastic constants, and the bulk, shear and Young's moduli, in a hybrid", "method": {"name": "small strains in a hybrid, starting from the crystal as relaxed in B3LYP", "program": "dft", "run_in": "B3LYP", "as_run": ["The DFT code strained the relaxed crystal in B3LYP. Its stresses are corrected for a coarse k-mesh by runs of r²SCAN."], "in_general": "The crystal is strained slightly along each independent direction, in the hybrid that relaxed it and its own magnetic order. Each cell's atoms are relaxed on a coarse k-mesh, and r²SCAN's change of stress on a fine one corrects for that, except in a magnetic or correlated insulator, or where a strain nearly closes r²SCAN's gap. The moduli are Hill's means at 0 K. The DFT code relaxes the crystal and each strained cell's atoms, and gives the stresses. Our own scripts combine them and fit the constants.", "caveats": ["Our PAW files hold the 4f electrons of Nd in the core, as those of a trivalent ion, so its 4f moments and levels are left out unless a method treats that shell by name."]}, "notes": ["The DFT code strained the relaxed crystal in B3LYP. Its stresses are corrected for a coarse k-mesh by runs of r²SCAN."], "values": {"bulk_modulus_in_GPa": 172, "shear_modulus_in_GPa": 83, "Young's_modulus_in_GPa": 214}, "structure": {"cell": {"a": 5.608, "b": 7.786, "c": 5.466}, "sites": [["Nd", "4c", 0.051, 0.25, 0.4878], ["Ga", "4a", 0, 0, 0], ["O", "4c", 0.4776, 0.25, 0.5847], ["O", "8d", 0.2076, 0.5452, 0.7086]], "relaxed_in": "B3LYP", "starting_structure": "a measured one from the Crystallography Open Database"}, "notes_on_the_results": {"notes": ["Elastic constants in GPa (atoms relaxed under strains of about 1%, x along a and y in the plane of a and b): C₁₁ = 231, C₁₂ = 125, C₁₃ = 119, C₂₂ = 269, C₂₃ = 136, C₃₃ = 304, C₄₄ = 99.8, C₅₅ = 69.3, C₆₆ = 116.", "A polycrystal, by Hill's mean: bulk modulus 172 GPa, shear modulus 82.9 GPa, Young's modulus 214 GPa, Poisson's ratio 0.29.", "Held at B3LYP's lattice and not its own, and with its atoms relaxed, r²SCAN gives a bulk modulus of 162 GPa and a shear modulus of 82.4 GPa."]}, "run_times": {"this_calculation": ["r²SCAN relaxation in a fixed cell for the elastic constants, 7 runs (20 atoms, 90 k-points): from 14 s to 38 s (both of those: 4 steps) on 16 vCPUs, summing to 2.6 min.", "B3LYP relaxation in a fixed cell for the elastic constants, 6 runs (20 atoms, 18 k-points): from 93 s to 3.0 min (both of those: 4 steps) on 16 vCPUs, summing to 12 min.", "r²SCAN single point for the elastic constants, 12 runs (20 atoms): from 11 s (18 k-points) to 30 s (90 k-points) on 4 vCPUs, summing to 4.1 min.", "Together these used 4.2 vCPU-hours."]}}